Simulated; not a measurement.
{"formula": "LiInW2O8", "space_group": "C2/c", "property": "elastic stiffness", "method": {"name": "r²SCAN, from the stresses under strains of about 1% with the atoms relaxed, at 0 K", "program": "dft", "known_error": "In our tests of r²SCAN on semiconductors and insulators without moments, the bulk modulus was typically 6% from the measured one (167 crystals), and the shear modulus 4%, mostly too high (57)."}, "notes": ["The constants are the independent ones, in Voigt's notation, with x along a and y in the plane of a and b.", "The first three moduli are a polycrystal's, as Hill's means of Reuss's and Voigt's bounds, and they give the sound speeds and the Debye temperature. The hydrostatic bulk modulus is a single crystal's, in the limit of zero pressure. The minimum conductivity is Cahill's estimate of what vibrations alone would carry in the same solid fully disordered, at high temperature, and isn't the crystal's.", "An elastically stable crystal can still have unstable vibrations.", "The values leave out spin–orbit coupling.", "The remaining notes are on the crystal's structure and ground state.", "In a wide-gap oxide of Ti, V, Nb, Ta, Mo or W, the gap in r²SCAN is typically 0 to 15% below the measured edge of absorption, by our tests."], "structure": {"cell": {"a": 9.594, "b": 11.665, "c": 4.947, "beta": 90.96}, "sites": [["Li", "4e", 0, 0.1476, 0.25], ["In", "4e", 0, 0.6636, 0.25], ["W", "8f", 0.2421, 0.0899, 0.7474], ["O", "8f", 0.1288, 0.3175, 0.1038], ["O", "8f", 0.121, 0.1882, 0.5994], ["O", "8f", 0.1444, 0.4473, 0.5624], ["O", "8f", 0.1438, 0.0493, 0.0548]], "relaxed_in": "r²SCAN", "starting_structure": "a measured one from the Crystallography Open Database"}, "values": {"bulk_modulus_GPa": 101, "shear_modulus_GPa": 51.9, "young_modulus_GPa": 133, "poisson_ratio": 0.28, "elastically_stable": true, "elastic_constants_GPa": {"C11": 168, "C12": 57.6, "C13": 70.0, "C22": 141, "C23": 69.4, "C33": 232, "C44": 65.3, "C55": 61.0, "C66": 34.1, "C15": 6.6, "C25": -1.5, "C35": 12.4, "C46": -14.1}, "density_g_per_cm3": 7.41, "hydrostatic_bulk_modulus_GPa": 98.5, "bulk_modulus_bounds_GPa": [98.5, 104], "shear_modulus_bounds_GPa": [48.7, 55.0], "universal_anisotropy_index": 0.7, "bulk_over_shear_modulus": 1.95, "young_moduli_along_x_y_z_GPa": [135, 110, 184], "linear_compressibilities_along_x_y_z_per_TPa": [3.59, 4.72, 1.85], "longitudinal_sound_speed_km_per_s": 4.79, "transverse_sound_speed_km_per_s": 2.65, "mean_sound_speed_km_per_s": 2.95, "debye_temperature_K": 388, "minimum_lattice_thermal_conductivity_W_per_m_K": 1.1}, "measured": ["Measured: density 7.31 g/cm³ (single crystal)."], "ground_state": {"method": "r²SCAN", "program": "dft", "energy_above_hull_meV_per_atom": 0, "magnetic_order": "none"}, "run_times": {"this_property": ["r²SCAN relaxation in a fixed cell for the elastic constants, 9 runs (24 atoms, 72 k-points): from 53 s to 1.8 min (both of those: 7 steps) on 4 vCPUs, summing to 11 min."]}}